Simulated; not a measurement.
{"formula": "KFePdO4", "space_group": "P2/m", "property": "relaxed structure and formation energy", "method": {"name": "r²SCAN+U (U = 2.5 eV on Fe)", "program": "dft", "known_error": "On oxides and halides with a U in our tests, it missed measured formation enthalpies by 0.03 eV per atom and volumes by 1% on average. Its competing phases and elements may have used any of our builds. Put on one zero, their energies agreed within 0.13 meV per atom in nine of ten, but about one magnetic run in fifty ended in another state."}, "notes": ["A learned potential took the relaxation's first steps, and DFT finished it. No distortion of lower symmetry was looked for, except any that an order of spins or orbitals brings, so the crystal may be unstable against one.", "The hull is built from a list of measured and predicted phases of these elements, in the same method. Most of those were relaxed by a learned potential and then loosely by DFT, which in a few left the potential's cell as it was.", "The energies of the metals with a U, and of O₂, F₂ and Cl₂, each have a shift that is fitted to measured formation enthalpies.", "A label such as O1 counts that element's sites, in the structure's order.", "The formation energy is relative to bcc K, Fe's fitted energy, fcc Pd (ferromagnetic in r²SCAN, unlike the real metal; the moments lower that metal by about 10 meV per Pd atom) and O₂'s fitted energy.", "Our list of phases has no other structure of this formula, so none was compared.", "Its gap is called direct or indirect in the zone of the magnetic cell, which is twice as large as the crystal's primitive cell and folds its bands.", "In our tests on oxides, the gap in r²SCAN with a U missed measured ones by 0.5 eV on average, and was about as often too wide as too narrow.", "r²SCAN+U can choose the wrong magnetic order, or give one to a crystal that really has none."], "structure": {"cell": {"a": 5.227, "b": 3.055, "c": 6.494, "beta": 106.03}, "sites": [["K", "1a", 0, 0, 0], ["Fe", "1g", 0.5, 0, 0.5], ["Pd", "1f", 0, 0.5, 0.5], ["O", "2m", 0.2159, 0, 0.6631], ["O", "2n", 0.2748, 0.5, 0.3341]], "relaxed_in": "r²SCAN+U (U = 2.5 eV on Fe)", "before_relaxation": {"source": "a calculated one, made by putting other elements into a structure from the Materials Project or the Crystallography Open Database and relaxing it with the learned potential PET-OMat", "space_group": "P-1", "cell": {"a": 3.087, "b": 5.261, "c": 6.578, "alpha": 74.26, "beta": 88.88, "gamma": 89.78}, "sites": [["K", "1a", 0, 0, 0], ["Fe", "1g", 0, 0.5, 0.5], ["Pd", "1f", 0.5, 0, 0.5], ["O", "2i", 0.0057, 0.2143, 0.3378], ["O", "2i", 0.4955, 0.2775, 0.6646]]}}, "values": {"formation_energy_eV_per_atom": -1.316, "energy_above_hull_meV_per_atom": 0, "band_gap_eV": 1.29, "gap_is_direct": false, "least_direct_gap_eV": 1.49, "density_g_per_cm3": 4.42, "volume_Å3_per_atom": 14.24, "magnetic_order": "antiferromagnetic", "kind_of_order_is_decided_in_this_method": true, "net_moment_μB_per_formula_unit": 0.0, "dimensions_of_bonding": 3, "is_polar": false, "nearest_neighbours_Å": {"Pd–O": 2.02, "Fe–O": 2.04, "K–O": 2.72}, "neighbours": {"K": "6 O at 2.72 Å", "Fe": "6 O (4 at 2.04 and 2 at 2.05 Å) [FeO₆ octahedron, angles 83 to 97°]", "Pd": "6 O at 2.02 Å [PdO₆ octahedron, angles 82 to 98°]", "O1": "2 Pd at 2.02 Å, 1 Fe at 2.05 Å and 1 K at 2.72 Å", "O2": "1 Pd at 2.02 Å, 2 Fe at 2.04 Å and 2 K at 2.72 Å"}, "shortest_distances_of_other_pairs_Å": {"Fe–Pd": 3.03, "K–K": 3.06, "Fe–Fe": 3.06, "Pd–Pd": 3.06, "K–Fe": 3.56, "K–Pd": 3.59}, "lowest_mixture_of_other_formulas": [{"formula": "K2Pd3O7", "space_group": "Pnma", "share_of_atoms": 0.571, "formation_energy_eV_per_atom": -0.974, "structure_is_by_analogy": true}, {"formula": "K2Fe4O7", "space_group": "P-31m", "share_of_atoms": 0.309, "formation_energy_eV_per_atom": -1.768, "structure_is_from": "the Materials Project"}, {"formula": "Fe2O3", "space_group": "R-3c", "share_of_atoms": 0.119, "formation_energy_eV_per_atom": -1.703, "structure_is_from": "the Materials Project"}], "energy_above_that_mixture_meV_per_atom": -9}, "notes_on_the_results": {"notes": ["The crystal's relaxation began in space group P-1 with 7 atoms in the primitive cell, and ended within 0.03 Å of the higher symmetry of space group P2/m.", "Through its 6 O, Fe shares edges with 2 Fe and 4 Pd. Through its 6 O, Pd shares edges with 4 Fe and 2 Pd. That count leaves out K.", "Occupations of the d shells' natural orbitals, out of 1 for each spin, with U = 2.5 eV on Fe: Fe, majority 1.00 × 3, 0.99 × 2 and minority 0.30, 0.26, 0.08, 0.07 × 2."]}, "run_times": {"relaxation_and_ground_state": ["r²SCAN+U single point, 17 runs: from 5 s (7 atoms, 72 k-points, light settings) to 28 s (7 atoms, 96 k-points, spin-polarised) on 4 vCPUs, summing to 3.5 min.", "r²SCAN+U single point, 3 runs (spin-polarised): from 9 s (28 atoms, 21 k-points, light settings) to 14 s (28 atoms, 24 k-points, light settings) on 16 vCPUs (AMD EPYC), summing to 36 s.", "r²SCAN+U relaxation, 4 runs (spin-polarised): from 11 s (7 atoms, 96 k-points, 6 steps) to 18 s (14 atoms, 48 k-points, 6 steps) on 16 vCPUs, summing to 54 s.", "r²SCAN+U search for the lowest filling of the orbitals (7 atoms, 30 k-points, spin-polarised, light settings): 60 s on 4 vCPUs (AMD EPYC).", "r²SCAN+U single point with band energies, 3 runs (14 atoms, 180 k-points, spin-polarised): from 16 s (bands at 60 k-points) to 25 s (bands at 118 k-points) on 16 vCPUs (AMD EPYC), summing to 58 s.", "Together these used 58 vCPU-minutes."]}}